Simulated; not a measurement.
{"formula": "Ag2WS4", "space_group": "P-42m", "property": "large polarons", "method": {"name": "r²SCAN+rVV10, by Fröhlich's model and Feynman's solution of it, from the band masses, the Born charges and the vibrations at Γ, with the response to a field in r²SCAN", "program": "dft", "known_error": "In our tests on six simple semiconductors and halides, the electrons' coupling lay within 20% of the value that follows from measurements in five (listed by Devreese, arXiv:cond-mat/0004497) and was half of it in CuCl (whose measured phonon we took from memory), and holes, edges of d or f bands and compounds of Pb, Bi or Po weren't tested."}, "notes": ["Spin–orbit coupling is left out. Where an edge is made of the levels of W, other than s levels, it can change that carrier's mass severalfold, and the other values change with the mass.", "Masses are in electron masses, at the polar phonons' energy from each band edge, and α is the Fröhlich coupling. The model leaves out short-range forces, which can trap a carrier whatever its α.", "The remaining notes are on the crystal's structure and ground state.", "r²SCAN+rVV10 puts Cu's and Ag's filled d levels too high, so such a compound's gap is typically 0.6 to 1.1 eV too narrow, and can close."], "caution": "Some of these results are doubtful; see the notes after them.", "structure": {"cell": {"a": 5.859, "c": 5.283}, "sites": [["Ag", "2e", 0.5, 0, 0], ["W", "1a", 0, 0, 0], ["S", "4n", 0.2129, 0.2129, 0.2614]], "relaxed_in": "r²SCAN+rVV10", "starting_structure": "a guess, made by putting other elements into another crystal's structure, and relaxing or resizing it with learned potentials"}, "values": {"electron_frohlich_coupling": 0.289, "electron_polaron_binding_meV": 12, "electron_polaron_mass_m_e": 1.3, "hole_frohlich_coupling": 0.262, "hole_polaron_binding_meV": 10, "hole_polaron_mass_m_e": 0.81, "mean_longitudinal_polar_phonon_meV": 40}, "ground_state": {"method": "r²SCAN+rVV10", "program": "dft", "energy_above_hull_meV_per_atom": 128, "magnetic_order": "none"}, "notes_on_the_results": {"notes": ["ε∞ is 4.98 and ε₀ is 5.34, and 1/ε∞ − 1/ε₀, as a mean over directions, is 0.0139. The longitudinal polar modes that screen most lie between 11 and 54 meV. One mean stands for them only roughly.", "Electrons, at X: the conductivity mass is 1.2, and α uses ⟨√m⟩² = 1.2. Summed over the polar modes, α is 0.29, and with a mean phonon of 40 meV the length √(ħ/2mω) is 8.7 Å. The polaron is bound by 11.7 meV, and its mass is 1.3. With the band's anisotropy, the coupling is taken to add to the polaron's mass as α = 0.32 would in a round band.", "Holes, at M: the conductivity mass is 0.77, and α uses ⟨√m⟩² = 0.86. Summed over the polar modes, α is 0.26, and with a mean phonon of 38 meV the length √(ħ/2mω) is 10.7 Å. The polaron is bound by 10.1 meV, and its mass is 0.81. By direction and band, the masses run from about 0.57 to 2.6 or more, so one mass stands for them only roughly.", "With so narrow a calculated gap, ε∞ and a light band's mass can be far off, and the polarons' values with them.", "The remaining notes are on the crystal's structure and ground state.", "Another structure of this formula, one built by analogy with a form of Cu₂WS₄, in space group I-42m, lies 21 meV per atom below the crystal."]}, "run_times": {"this_property": ["r²SCAN+rVV10 finite-difference Γ-point phonons with their ground state (7 atoms, 128 k-points): 21 s on 16 vCPUs (AMD EPYC).", "r²SCAN DFPT permittivity and Born charges with their ground state (7 atoms, 128 k-points, further k-points of its own for the field's response): 10 s on 16 vCPUs (AMD EPYC).", "r²SCAN+rVV10 single point with band energies, 2 runs (7 atoms, 48 k-points): 22 s (bands at 49 k-points) and 24 s (bands at 56 k-points) on 4 vCPUs (Intel Xeon).", "Together these used 11 vCPU-minutes."]}}